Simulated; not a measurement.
{"formula": "SrRhGa11", "space_group": "C2/m", "property": "plasma frequency and Fermi velocity", "method": {"name": "r²SCAN", "program": "The DFT code and BoltzTraP2 26.3.1", "known_error": "In our tests on 28 metals, its plasma frequencies missed the measured ones by 13% in the median and were mostly too high, most of all in the magnets Fe and FeSn, at 1.7 and 2.6 times the measured."}, "notes": ["BoltzTraP2 interpolated the bands from 5420 irreducible k-points. The sums over the Fermi surface are at 300 K, without spin–orbit coupling. The plasma frequency is Drude's, unscreened. All electrons are taken to have one mean free path λ, which isn't calculated. Correlations that make electrons heavier are left out."], "structure": {"cell": {"a": 5.152, "b": 12.232, "c": 8.007, "beta": 107.52}, "sites": [["Sr", "2a", 0, 0, 0], ["Rh", "2d", 0, 0.5, 0.5], ["Ga", "2c", 0, 0, 0.5], ["Ga", "4e", 0.25, 0.25, 0], ["Ga", "8j", 0.1277, 0.3855, 0.2469], ["Ga", "8j", 0.204, 0.1741, 0.3715]], "relaxed_in": "r²SCAN", "starting_structure": "a calculated one from the Alexandria database"}, "values": {"plasma_frequency_eV": 5.04, "rms_fermi_velocity_1e5_m_per_s": 7.59, "resistivity_times_mean_free_path_1e-16_ohm_m2": 16.0, "lowest_plasma_frequency_eV": 4.17, "highest_plasma_frequency_eV": 5.92, "resistivity_times_mean_free_path_along_best_axis_1e-16_ohm_m2": 12.4, "resistivity_times_mean_free_path_along_worst_axis_1e-16_ohm_m2": 20.3}, "ground_state": {"method": "r²SCAN", "program": "dft", "energy_above_hull_meV_per_atom": 141, "magnetic_order": "none"}, "notes_on_the_results": {"notes": ["The plasma frequency is 5.92 eV normal to the bc plane, 4.89 along c and 4.17 along b, with a root mean square of 5.04. On their own k-mesh, these sums have 0.31 states per eV and atom at the Fermi level.", "The resistivity times λ is 12.4 × 10⁻¹⁶ Ω m² normal to the bc plane, 17.3 along c and 20.3 along b, with a harmonic mean of 16.0."]}, "run_times": {"this_property": ["r²SCAN single point with band energies, 11 runs (13 atoms, 192 k-points): from 17 s (bands at 98 k-points) to 1.9 min (bands at 1,806 k-points) on 16 vCPUs, summing to 12 min.", "BoltzTraP2, band interpolation and Boltzmann transport, 4 runs (13 atoms): from 5 s (8 bands, 266 irreducible k-points) to 28 s (7 bands, 1,918 irreducible k-points) on 4 vCPUs (AMD EPYC), summing to 49 s.", "BoltzTraP2, band interpolation and Boltzmann transport (13 atoms, 8 bands, 5,420 irreducible k-points): 80 s on 32 vCPUs (AMD EPYC).", "Together these used 3.9 vCPU-hours."]}}